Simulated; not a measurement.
{"formula": "Ba2P2O7", "space_group": "Pnma", "property": "Bader charges", "method": {"name": "r²SCAN, with Bader's analysis of the density", "program": "our DFT code", "known_error": "In our tests on over 100 crystals, our DFT code's and VASP's mean charges of an element differed by 0.01 e in the median, and by about 0.3 e at most, in perchlorates, where our DFT code's match a calculation with all the electrons."}, "notes": ["A Bader charge is not an oxidation state: in a salt it's usually smaller, and in an alloy it also counts how the atoms share the space.", "Our own script averages the atoms' charges, and gives any maximum of the density on a bond between two like atoms of a non-metal or metalloid to those atoms.", "The remaining notes are on the crystal's structure and ground state.", "The gap in r²SCAN is typically 20 to 30% too narrow, by our tests."], "caution": "The crystal's structure or ground state is in some doubt; see the notes after the results.", "structure": {"cell": {"a": 9.314, "b": 5.622, "c": 13.87}, "sites": [["Ba", "4c", 0.1389, 0.25, 0.0826], ["Ba", "4c", 0.1582, 0.25, 0.7545], ["P", "4c", 0.0472, 0.25, 0.3147], ["P", "4c", 0.2814, 0.25, 0.4569], ["O", "4c", 0.1173, 0.25, 0.4213], ["O", "4c", 0.2736, 0.25, 0.5666], ["O", "4c", 0.3865, 0.25, 0.1687], ["O", "8d", 0.0963, 0.0258, 0.2623], ["O", "8d", 0.1443, 0.5266, 0.919]], "relaxed_in": "r²SCAN", "starting_structure": "a measured one from the Crystallography Open Database"}, "values": {"mean_charges_e": {"Ba": 1.69, "P": 3.86, "O": -1.59}, "mean_basin_volumes_Å3": {"Ba": 24.3, "P": 2.9, "O": 16.9}}, "ground_state": {"method": "r²SCAN", "program": "our DFT code", "energy_above_hull_meV_per_atom": 0, "magnetic_order": "none"}, "notes_on_the_results": {"notes": ["The basins leave out 5% of the cell, where the density is under 0.001 electrons per bohr³.", "The remaining notes are on the crystal's structure and ground state.", "Learned potentials relaxed some other structures of this formula and put them higher, and DFT didn't calculate them, so one may still be lower."]}, "run_times": {"this_property": ["Our DFT code, r²SCAN single point with Bader charges (44 atoms, 60 k-points): 28 s on 16 vCPUs (AMD EPYC)."]}}